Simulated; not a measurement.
{"formula": "La2Pd12As7", "space_group": "P-3", "property": "orbital make-up of the electronic states", "method": {"name": "r²SCAN, with Löwdin's projections of the states", "program": "our DFT code", "known_error": "In our tests on 61 crystals, our DFT code and VASP agreed within 0.05 eV on a centre and 1 point on a share nine times in ten, but another choice of orbitals often changes a share by 10 to 60% of itself, and typically moves a centre by 0.1 eV, or by 0.3 for an early metal's d and 0.7 for a metal's p."}, "notes": ["Our DFT code projects the states on free atoms' orbitals, made orthogonal by Löwdin's method, and our own script averages over energy, so counts and shares are approximate.", "A shell's centre is the mean energy of the middle 80% of its filled states, over all its element's atoms, and its marks are the means around their 10% and 90% points. Its count includes its share of the bonds, so a formally empty shell has one too.", "Energies are from the Fermi level, and states are counted down to −12 eV, or −17 for La 5d, As 4s and As 4p. A shell may have gaps between its marks, so its centre is a mean and needn't be a level. Weight in a distant band can pull a mark far out, and the centre too.", "Densities of states are of both spins, and are converged to about 5%, except beside narrow peaks and in dips. Those at the Fermi level are averaged over about 0.1 eV, so beside a steep edge they take in its tail.", "The rest of the states lies in shells that aren't named, such as most elements' outer s, or in no orbital, as between the atoms. Most metals' empty p shells aren't projected on, so their neighbours' counts and shares take in part of that weight.", "The d shell of La is wide enough to take in part of the neighbours' states, so its weight in the filled states and at the Fermi level can be too high.", "The f shell of La is empty in the free atom, so its count is mixed in from other states, and its weight in the filled states and at the Fermi level depends much on the projection."], "values": {"filled_shells": {"La 5d": {"electrons_per_atom": 2.2, "centre_eV": -2.88, "lower_mark_eV": null, "upper_mark_eV": -0.3}, "La 4f": {"electrons_per_atom": 0.2, "centre_eV": -2.17, "lower_mark_eV": -5.1, "upper_mark_eV": -0.2}, "Pd 4d": {"electrons_per_atom": 9.2, "centre_eV": -3.32, "lower_mark_eV": -5.3, "upper_mark_eV": -1.5}, "As 4s": {"electrons_per_atom": 1.6, "centre_eV": -11.93, "lower_mark_eV": -12.6, "upper_mark_eV": -5.8}, "As 4p": {"electrons_per_atom": 3.5, "centre_eV": -4.3, "lower_mark_eV": -6.3, "upper_mark_eV": -0.7}}, "states_at_the_fermi_level_per_eV_per_atom": 0.45, "mean_states_per_eV_per_atom_in_ranges_from_the_fermi_level": {"−1.5 to 0 eV": 0.58, "−0.3 to 0 eV": 0.55, "0 to 0.3 eV": 0.34, "0 to 1.5 eV": 0.42}, "shares_at_the_fermi_level_percent": {"Pd 4d": 43, "As 4p": 34, "La 5d": 12, "As 4s": 3, "La 4f": 2, "the rest": 7}, "states_at_the_fermi_level_per_eV_per_atom_of_its_element": {"La 5d": 0.56, "La 4f": 0.082, "Pd 4d": 0.34, "As 4s": 0.038, "As 4p": 0.45}}, "structure": {"cell": {"a": 10.025, "c": 4.197}, "sites": [["La", "2d", "1/3", "2/3", 0.2536], ["Pd", "6g", 0.0572, 0.435, 0.7514], ["Pd", "6g", 0.1113, 0.2502, 0.278], ["As", "1a", 0, 0, 0], ["As", "6g", 0.1121, 0.7054, 0.7561]], "relaxed_in": "r²SCAN", "starting_structure": "a calculated one from the Alexandria database"}, "ground_state": {"method": "r²SCAN", "program": "our DFT code", "energy_above_hull_meV_per_atom": 0, "magnetic_order": "none"}, "notes_on_the_results": {"notes": ["Part of La 5d lies far down, among the s bands, which pull its lower mark down to −8.6 eV, so that isn't given as a value.", "Within 1.5 eV of the Fermi level the density of states, per eV and atom and averaged over about 0.1 eV, is highest (0.78) at −1.00 eV. Within 1.5 eV of the Fermi level it is lowest (0.32) at +0.20 eV."]}, "run_times": {"this_property": ["Our DFT code, r²SCAN single point with density of states (21 atoms, 144 k-points, 1,024-point k-mesh for the density of states): 2.3 min on 16 vCPUs (Intel Xeon)."]}}